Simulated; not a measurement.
{"material": "amorphous Si₆₂Al₃₈ oxynitride with 10% N", "nominal_atomic_percent": {"Al": 13.95, "N": 6.33, "O": 56.96, "Si": 22.76}, "how_its_cells_were_made": "The learned potential PET-MAD-S 1.6 cooled 6 melts of about 99 atoms (starting temperature 4000 to 4400 K) at 87 to 97 K/ps, with its pressure corrected to DFT's, to 45% of their starting temperature, and then to 300 K in a few ps. VASP, in r²SCAN+rVV10 without spin, then relaxed each glass's atoms and volume at 0 K. Springs kept the hot anions from pairing. So fast a quench leaves more disorder than a real glass has, and the composition may really crystallise or unmix.", "cell": "Number 1 of 6. One cell's values scatter about the glass's.", "atoms_in_the_cell": {"Al": 14, "N": 6, "O": 56, "Si": 22}, "structure": {"method": "A learned potential's quench, last relaxed in r²SCAN+rVV10 by our DFT code.", "cubic_cell_side_angstrom": 10.625, "positions_angstrom": {"Al": [[9.87, 7.89, 1.66], [3.12, 7.84, 0.79], [4.1, 5.94, 6.92], [9.23, 5.31, 5.3], [6.53, 4.78, 9.44], [10.58, 8.82, 8.98], [7.05, 1.85, 3.46], [10.21, 7.69, 4.55], [4.77, 7.73, 4.24], [1.78, 1.59, 4.26], [1.39, 7.02, 6.68], [2.05, 0.31, 7.37], [8.98, 0.37, 2.08], [1.84, 6.46, 2.76]], "N": [[1.92, 3.31, 0.64], [2.0, 6.22, 0.75], [3.66, 10.16, 7.86], [4.15, 4.69, 1.76], [6.54, 8.35, 4.03], [7.59, 10.24, 6.1]], "O": [[0.24, 10.35, 9.78], [9.06, 9.02, 8.19], [3.95, 4.07, 4.46], [2.47, 5.72, 5.96], [0.24, 2.05, 3.74], [8.55, 6.55, 4.27], [6.97, 2.09, 5.12], [5.86, 3.19, 9.48], [4.72, 7.31, 1.09], [0.2, 7.13, 2.96], [0.83, 1.55, 7.44], [1.73, 3.16, 5.56], [7.58, 0.08, 3.28], [10.18, 9.57, 2.07], [5.34, 6.48, 5.73], [0.07, 4.95, 10.09], [0.13, 1.01, 1.42], [5.7, 1.09, 7.22], [1.69, 10.48, 3.43], [8.56, 0.46, 0.36], [3.85, 9.17, 4.76], [3.51, 2.23, 8.91], [4.3, 2.13, 0.75], [2.21, 0.4, 5.58], [10.18, 3.87, 1.74], [4.11, 4.23, 7.24], [5.89, 5.87, 8.07], [8.21, 7.55, 1.9], [6.21, 6.04, 2.91], [3.36, 7.0, 3.43], [5.7, 2.72, 2.9], [1.67, 3.94, 8.08], [2.96, 8.38, 9.82], [6.3, 9.26, 8.2], [10.01, 3.85, 6.88], [1.29, 8.39, 5.23], [6.43, 5.48, 0.34], [10.4, 7.66, 10.58], [10.48, 6.47, 5.87], [2.39, 0.44, 1.03], [3.16, 7.41, 7.39], [7.77, 4.94, 6.39], [3.02, 2.29, 2.93], [9.28, 4.01, 4.24], [3.5, 4.83, 9.69], [0.81, 6.96, 8.53], [1.58, 4.91, 3.57], [7.61, 7.53, 6.74], [1.89, 8.73, 1.64], [1.37, 9.24, 7.8], [8.57, 2.13, 2.6], [8.17, 4.48, 8.87], [9.2, 9.07, 4.46], [10.22, 2.41, 9.99], [5.4, 0.52, 9.71], [8.07, 2.2, 7.39]], "Si": [[2.33, 9.57, 4.71], [1.17, 10.2, 1.81], [2.44, 4.54, 4.85], [2.91, 4.74, 0.59], [3.24, 3.76, 8.47], [7.7, 9.05, 7.37], [7.11, 1.24, 6.44], [2.78, 1.96, 1.24], [10.04, 0.88, 10.51], [4.33, 3.49, 2.99], [5.41, 5.91, 1.48], [0.83, 3.07, 7.02], [4.88, 2.03, 9.87], [6.69, 6.24, 6.71], [7.41, 7.13, 3.23], [9.82, 3.08, 3.1], [7.66, 9.55, 4.51], [5.26, 10.52, 8.22], [2.93, 8.75, 8.31], [0.74, 6.4, 10.1], [8.47, 3.74, 7.51], [0.24, 3.58, 0.31]]}}, "density": {"method": "The volume that VASP's r²SCAN+rVV10 gave after the learned potential's quench.", "known_error": "It was 4% from the measured density (root mean square) in 45 oxide glasses and dense films.", "g_per_cm3": 2.73}, "thermal_conductivity": {"method": "Calculated by the harmonic theory of Allen and Feldman, in r²SCAN+rVV10 without spin, by our plane-wave PAW DFT code. That relaxed the cell's atoms again at its volume, to 0.003 eV/Å, and found its force constants by perturbation theory, at 500 eV and Γ. They were interpolated to 4×4×4 wavevectors, with the long-ranged forces of the Born charges. A mode's diffusivity sums its couplings to the others by the heat flux, and we gave that sum's delta function a Gaussian's standard deviation of 1.6 meV, which is four spacings of the lower half of the modes. The modes have Bose–Einstein statistics, and the structure is frozen at every temperature. Anharmonicity, the long free paths of sound waves, any electrons' heat and a film's interfaces are left out.", "known_error": "It usually reads low, and it failed its check on films. For about 55 bulk oxide glasses at room temperature, it gave a median 0.8 of the measured value, and 0.65 to 1.1 for eight in ten. About a quarter of those were measured as diffusivities, which we multiplied by our own heat capacities. For 19 oxide and nitride films the median was 0.8 too, but that range was 0.5 to 1.6, and it predicted the changes between one laboratory's films no better than assuming none. In–Zn and In–Ga–Zn oxides read 0.45 to 0.75, and no oxide of Hf or Zr could be checked. Other temperatures are nearly unchecked, and the cold values can be much lower still, as Si₃N₄'s was at 100 K.", "at_300_k_w_per_m_k": 1.09, "along_x_y_and_z_at_300_k_w_per_m_k": [1.1, 1.16, 1.03], "by_temperature_w_per_m_k": {"100 K": 0.47, "150 K": 0.705, "200 K": 0.876, "250 K": 1.0, "300 K": 1.09, "400 K": 1.22, "500 K": 1.3, "600 K": 1.35}}, "dielectric_response": {"method": "Perturbation theory in r²SCAN+rVV10 by our DFT code, on a shifted 2×2×2 mesh, with the ions' part from the harmonic modes at Γ. One soft mode can dominate that part in a cell.", "known_error": "These weren't themselves checked against measurements. In 356 oxide cells both constants were a median 2% above those of a method in VASP, whose static constant erred by about 25% against measured oxides. That one was 1.6 to 1.8 times too high for five of nine films with much La or Zr, and only 0.4 to 0.6 of the four highest measured constants, those of Nb₂O₅, SrTa₂O₆, LaLuO₃ and a bismuth borate.", "electronic_dielectric_constant": 2.6, "static_dielectric_constant": 6.2, "mean_born_charges_e": {"Al": 2.83, "N": -2.05, "O": -1.73, "Si": 3.16}}, "run_times": ["r²SCAN+rVV10 relaxation, perturbation theory with a field and Allen–Feldman sums in our DFT code (98 atoms): 329 s on 16 vCPUs (AMD EPYC)."]}